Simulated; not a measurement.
{"formula": "Mo2C", "space_group": "P-31m", "property": "orbital make-up of the electronic states", "method": {"name": "r²SCAN, with Löwdin's projections of the states", "program": "our DFT code", "known_error": "In our tests on 61 crystals, our DFT code and VASP agreed within 0.05 eV on a centre and 1 point on a share nine times in ten, but another choice of orbitals often changes a share by 10 to 60% of itself, and typically moves a centre by 0.1 eV, or by 0.3 for an early metal's d and 0.7 for a metal's p."}, "notes": ["Our DFT code projects the states on free atoms' orbitals, made orthogonal by Löwdin's method, and our own script averages over energy, so counts and shares are approximate.", "A shell's centre is the mean energy of the middle 80% of its filled states, over all its element's atoms, and its marks are the means around their 10% and 90% points. Its count includes its share of the bonds, so a formally empty shell has one too.", "Energies are from the Fermi level, and states are counted down to −17 eV. A shell may have gaps between its marks, so its centre is a mean and needn't be a level. Weight in a distant band can pull a mark far out, and the centre too.", "Densities of states are of both spins, and are converged to about 5%, except beside narrow peaks and in dips. Those at the Fermi level are averaged over about 0.1 eV, so beside a steep edge they take in its tail.", "The rest of the states lies in shells that aren't named, such as most elements' outer s, or in no orbital, as between the atoms. Most metals' empty p shells aren't projected on, so their neighbours' counts and shares take in part of that weight."], "values": {"filled_shells": {"Mo 4d": {"electrons_per_atom": 5.1, "centre_eV": -3.42, "lower_mark_eV": -7.6, "upper_mark_eV": -0.8}, "C 2p": {"electrons_per_atom": 3.2, "centre_eV": -5.47, "lower_mark_eV": -7.0, "upper_mark_eV": -3.1}}, "states_at_the_fermi_level_per_eV_per_atom": 0.64, "mean_states_per_eV_per_atom_in_ranges_from_the_fermi_level": {"−1.5 to 0 eV": 0.45, "−0.3 to 0 eV": 0.54, "0 to 0.3 eV": 0.75, "0 to 1.5 eV": 0.77}, "shares_at_the_fermi_level_percent": {"Mo 4d": 90, "C 2p": 7, "the rest": 3}, "states_at_the_fermi_level_per_eV_per_atom_of_its_element": {"Mo 4d": 0.86, "C 2p": 0.13}}, "structure": {"cell": {"a": 5.216, "c": 4.751}, "sites": [["Mo", "6k", 0.3334, 0, 0.2481], ["C", "1a", 0, 0, 0], ["C", "2d", "1/3", "2/3", 0.5]], "relaxed_in": "r²SCAN", "starting_structure": "a calculated one from the Open Quantum Materials Database"}, "ground_state": {"method": "r²SCAN", "program": "our DFT code", "energy_above_hull_meV_per_atom": 19, "magnetic_order": "none"}, "notes_on_the_results": {"notes": ["Within 1.5 eV of the Fermi level the density of states, per eV and atom and averaged over about 0.1 eV, is highest (1.00) at +1.35 eV. Within 1.5 eV of the Fermi level it is lowest (0.36) at −1.15 eV.", "The remaining notes are on the crystal's structure and ground state.", "The crystal lies 19 meV per atom above another structure of this formula, one from the Materials Project in space group Pbcn."]}, "run_times": {"this_property": ["Our DFT code, r²SCAN single point with density of states (9 atoms, 8×8×8 k-mesh, 3,150-point k-mesh for the density of states): 10 s on 16 vCPUs (AMD EPYC)."]}}